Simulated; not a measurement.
{"material": "amorphous Hf₀.₉Al₀.₁O₁.₉₅ on GaN", "family": "amorphous insulators on GaN and silicon carbide", "design": {"channel": "GaN", "host": "Hf", "guest": "Al", "share": 0.1, "nitrogen": 0}, "what": "band alignment of amorphous Hf₀.₉Al₀.₁O₁.₉₅ on GaN(0001)", "method": "The line-up is the mean of 10 stacks in r²SCAN, and the insulator's edges are the median of 6 vibrating cells in dielectric-dependent PBE0. All were quenched with the learned potential PET-MAD. The channel's edges are HSE06's, with spin–orbit coupling. The code is our DFT code, but for the channel's lattice and spin–orbit shift and the permittivity, which are VASP's. The interfaces are abrupt, with no interlayer. A stack has a gap if r²SCAN gives it over 0.3 eV at its one k-point. The others are averaged in, and the barriers are unsound if they are the majority. The optical permittivity is from r²SCAN in VASP.", "check_against_measurements": {"summary": "Barriers for holes were compared with 18 photoemission values from three groups, mostly of simple oxides on GaN. A change of insulator within one group's values was 0.63 eV off, against 1.03 eV for predicting no change, but among the metal oxides alone it was hardly better than predicting no change. Barriers for electrons failed the same check (1.6 eV off, no better than no change), and oxynitrides, the interface's own dipole and the other properties are unchecked.", "properties": {"barrier for holes": {"bar": "missed, with an error in a change of 0.63 eV, where 0.5 was allowed and predicting no change gives 1.03", "least_change_taken_as_resolved": "0.65 eV"}}, "failed": {"barrier for electrons": "an error in a change of 1.63 eV, against a bar of 0.50 and 1.60 for predicting no change"}}, "known_limit": "Against 12 measured cases on GaN and SiC, ten of this method's conduction edges were within about 0.8 eV, as often high as low. MgO's was about 3 eV too low, and that of an oxide of Al and Ti 1.5 eV too high. So a change in the barrier for electrons between insulators was no better than predicting none.", "caveats": ["By our own rule, a cell is partly crystallised if its cations' strongest Bragg peak is over half a perfect crystal's. Glassy ones have 0.15 to 0.4 of it, and some lie between.", "The hybrid's gaps of these glasses can miss those of real films by about 2 eV either way. Silica's is 9.9 eV against a measured 8.9 (Afanas'ev and Stesmans, 2000), and MgO's barriers on GaN are 2.3 eV for holes and 0.1 for electrons, against a measured 1.2 and 2.8 (Supardan and colleagues, 2019)."], "against_photoemission": "This very pair wasn't compared. In the check's HfO₂ on GaN, the barrier for holes is 0.31 eV above the median of 2 series of measurements (whose values span 1.3 eV). This design may miss by another amount.", "percent_of_stacks_with_a_gap": 100.0, "channel_gap_ev": 3.154, "values": {"electron_barrier_ev": 1.866, "hole_barrier_ev": 1.048, "insulator_gap_ev": 6.068, "density_g_cm3": 8.418, "optical_permittivity": 3.997}, "standard_errors_of_sampling": {"electron_barrier_ev": 0.09, "hole_barrier_ev": 0.061, "insulator_gap_ev": 0.07, "density_g_cm3": 0.111, "optical_permittivity": 0.056}, "partly_crystallised_but_counted_with_the_rest": {"stacks": "0 of 10", "cells_of_the_glass": "0 of 6"}, "definitions": "The barrier for holes is the channel's valence edge less the insulator's, and that for electrons is the insulator's conduction edge less the channel's. By our own rule, the glass's valence edge passes over one filled level for every 20 anions, which in oxides usually puts it 0.2 to 0.7 eV under the highest, and with nitrogen can put it further. Its conduction edge passes over up to as many empty levels that are spread over fewer than ten atoms.", "run_times": ["r²SCAN and HSE06 on the channel's crystal in our DFT code (4 atoms): 11 s on 16 vCPUs (Intel Xeon).", "melt, quench and vibrations of the glass with PET-MAD, 6 runs (103 atoms): 2,058 to 2,235 s each on 4 vCPUs (AMD EPYC).", "r²SCAN relaxation of the glass in our DFT code, 6 runs (103 atoms): 117 to 565 s each on 16 vCPUs (AMD EPYC, Intel Xeon).", "levels of the glass in our DFT code, once with HSE06 and twice with dielectric-dependent PBE0, 6 runs (103 atoms): 446 to 1,844 s each on 16 vCPUs (AMD EPYC, Intel Xeon).", "melt and quench of the insulator on the channel with PET-MAD, 10 runs (286 atoms): 1,303 to 2,314 s each on 16 vCPUs (AMD EPYC).", "r²SCAN relaxation of the stack in our DFT code, 10 runs (376 atoms): 416 to 977 s each on 16 vCPUs (AMD EPYC)."]}